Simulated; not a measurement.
{"fragment": "cyclo[CH2CH2CH2CHCH]", "formula": "C5H8", "face": "Ir(100)", "about": "Part of a network of reactions for the thermal atomic layer deposition of Ir on itself. The slab was cut from the crystal at rev-vdW-DF2's lattice (a = 3.859 Å), and is 7.7 Å thick, with its lowest 60% of atoms held. In rev-vdW-DF2 its surface energy is 22% above that of the lowest face that was tried, (111). In rev-vdW-DF2's tests of this slab with Cl, CO and an adatom, a finer k-mesh than the energies' moved an energy of adsorption by up to 0.009 eV (0.5%), a wider cell (where the site was the same) by 0.02 eV (0.9%), and more held layers by 0.06 eV (3.3%), where the percentages are of those energies' mean size. This face is as it was cut. A real clean Ir(100) takes on a denser, nearly hexagonal top layer, which many adsorbates undo, and which wasn't calculated.", "method": "Plane-wave PAW DFT. rev-vdW-DF2 made the structures and vibrations, from starts that learned potentials proposed, and r²SCAN+rVV10, optB88-vdW and RPBE are single points on those structures. optB88-vdW is close kin to rev-vdW-DF2, so their agreement shows little, and RPBE has no dispersion, so it binds large fragments too weakly. A star marks what is adsorbed. Each fragment is alone in its cell on a clean face, where a film that grows is crowded and rough. Energies are electronic, with no zero-point energy unless they say so. The slab is Ir80, with its lowest 48 atoms held, in a cell of 1.19 nm² by 25 Å, with a dipole correction. Its k-mesh is 2×2 shifted for structures and 3×3 shifted for energies, which are extrapolated from a Gaussian smearing of 0.2 eV. Each energy had a search for lower electronic states. rev-vdW-DF2's also tested for a magnet, and the other methods have spin only where it found one. Free molecules and solids were relaxed in rev-vdW-DF2 too, in cells and meshes of their own, and each method has one cutoff for them and the slab. Atoms count as bonded within 1.22 times the sum of their covalent radii plus 0.1 Å, and hollows of different stacking aren't told apart. Wavenumbers are with the slab held still, so by the reduced mass the stretch of a bond to one of its atoms is too low, by up to about half where that atom is much the lighter.", "search": "The learned potential PET-MAD relaxed 112 starts, which were made by docking it at random sites. It then tried 96 changes to the lowest. Another learned potential relaxed 144 more starts. DFT relaxed 5 of the proposed structures.", "known_errors": ["Against 9 binding energies of H, O and small molecules on Ru, Rh and Ir, derived from measurements, the mean absolute error was 0.33 eV (29% of the mean size) in rev-vdW-DF2, 0.49 (43%) in r²SCAN+rVV10, 0.33 (29%) in optB88-vdW and 0.29 (25%) in RPBE. In rev-vdW-DF2, all of them were too strong. RPBE's error is mostly that of NH₃ and two alkanes, which it binds too weakly or not at all. In rev-vdW-DF2, 7 differences between them of over 0.2 eV (0.61 on average) were 25% off, and 100% had the right sign. So rev-vdW-DF2 missed our pass mark (0.2 eV and 25%, with differences under 50% off and 85% right in sign). Trends between faces are barely tested. No measured case had a halogen, a precursor or a large ligand, or was on Mo or a compound.", "A random 75 early fragments were searched again, about three times as hard and from another seed. In rev-vdW-DF2 that found a state over 0.1 eV lower (3% of a mean formation energy) in 6 of them, by at most 0.8 eV. The larger ones among them had had about 50 to 65 starts on PET-MAD, where later ones have 112."], "first_starts_that_became_something_else_on_PET-MAD": {"cyclo[CCH2CH2CH2CH]* + H*": 16}, "adsorption_energy_eV": {"reaction": "cyclo[CH2CH2CH2CHCH](g) → cyclo[CH2CH2CH2CHCH]*", "rev-vdW-DF2": -1.85, "r²SCAN+rVV10": -2.15, "optB88-vdW": -1.79, "RPBE": -0.53, "range": "1.62 eV, 103% of their mean size (0.36 eV without RPBE)", "signs": "agree"}, "formation_energy_eV": {"reaction": "5 CH4(g) → cyclo[CH2CH2CH2CHCH]* + 6 H2(g)", "rev-vdW-DF2": 2.96, "r²SCAN+rVV10": 3.27, "optB88-vdW": 3.02, "RPBE": 4.85, "range": "1.89 eV, 54% of their mean size (0.31 eV without RPBE)", "signs": "agree"}, "desorption": {"about": "Whole, by detailed balance with an ideal gas, assuming that every collision sticks with no barrier, on 15 sites a nm². It may react sooner. The adsorbate's atoms vibrate harmonically on a rigid slab, with imaginary modes and those under 50 cm⁻¹ raised to that, which understates the entropy of what is loosely bound.", "°C": [200, 300, 400], "rev-vdW-DF2_zero_point_change_on_adsorbing_eV": -0.06, "free_energy_of_adsorption_at_10_Pa_eV": {"rev-vdW-DF2": [-0.55, -0.27, 0.0], "r²SCAN+rVV10": [-0.86, -0.58, -0.3], "optB88-vdW": [-0.49, -0.21, 0.06], "RPBE": [0.77, 1.05, 1.32]}, "log10_rate_constant_per_s": {"rev-vdW-DF2": [-1.9, 1.5, 3.9], "r²SCAN+rVV10": [-5.2, -1.1, 1.6], "optB88-vdW": [-1.3, 2.1, 4.4], "RPBE": [12.2, 13.2, 13.8], "range": [17.4, 14.3, 12.2], "range_without_RPBE": [3.9, 3.2, 2.8]}}, "in_rev-vdW-DF2": {"bonded": "C to 1 Ir (×2)", "bonds_to_the_slab_Å": {"C1–Ir(s)": [2.13], "C3–Ir(s)": [2.13]}, "own_bonds_Å": {"C1–C3": 1.51, "C3–C5": 1.53, "C5–H7": 1.14, "C5–C8": 1.53, "C1–C11": 1.53, "C8–C11": 1.53, "C11–H12": 1.14}, "bader_charge_e": -0.03, "bader_charges_e": {"C1": -0.11, "C3": -0.11, "C5": 0.02, "C8": 0.04, "C11": 0.02}, "work_function_eV": {"clean": 5.81, "with_it": 4.91}, "d_band_centre_of_the_bonded_atoms_when_clean_eV": -2.02, "largest_move_of_a_slab_atom_Å": 0.06, "wavenumbers_cm-1": "69 95 131 183 200 264 405 506 574 678 804 815 850 884 898 905 958 962 984 1044 1104 1146 1162 1207 1209 1223 1256 1271 1342 1348 1421 2365 2383 2927 2950 2963 2997 3005 3006", "poses_and_their_eV_above_it_on_the_structures_mesh": [["C to 1 Ir (×2)", 0.0], ["C to 1 Ir (×2)", 0.05], ["C to 2 Ir (×2); H to 1 Ir (×2)", 0.22]], "structure_Å": "C1 0.00 0.00 2.10; H2 -0.44 -0.91 2.54; C3 1.51 0.00 2.10; H4 1.95 -0.91 2.54; C5 1.96 1.28 2.80; H6 2.92 1.19 3.32; H7 2.12 2.14 2.06; C8 0.76 1.68 3.67; H9 0.76 1.07 4.59; H10 0.76 2.74 3.96; C11 -0.44 1.29 2.80; H12 -0.60 2.14 2.05; H13 -1.41 1.20 3.31; Ir(s) -0.59 -0.16 0.05; Ir(s) 2.10 -0.16 0.05"}, "run_times": ["a search for a fragment's poses with the learned potential PET-MAD (93 atoms): 913 s on 16 vCPUs (Intel Xeon).", "relaxations with a learned potential, and not DFT (93 atoms): 7 s on one shared H100.", "rev-vdW-DF2 relaxation of a slab, 6 runs (80 to 93 atoms): 58 to 556 s each on 16 vCPUs (AMD EPYC, Intel Xeon).", "rev-vdW-DF2 single point on a slab, with a search for lower electronic states, 3 runs (80 to 93 atoms): 29 to 641 s each on 16 vCPUs (AMD EPYC).", "r²SCAN+rVV10 single point on a slab, with a search for lower electronic states, 2 runs (80 to 93 atoms): 193 to 818 s each on 16 vCPUs (AMD EPYC, Intel Xeon).", "optB88-vdW single point on a slab, with a search for lower electronic states, 2 runs (80 to 93 atoms): 49 to 86 s each on 16 vCPUs (AMD EPYC).", "RPBE single point on a slab, with a search for lower electronic states, 2 runs (80 to 93 atoms): 56 to 82 s each on 16 vCPUs (AMD EPYC, Intel Xeon).", "rev-vdW-DF2 force constants of an adsorbate by finite differences in the DFT code, 3 runs (93 atoms): 581 to 1,521 s each on 16 vCPUs (AMD EPYC, Intel Xeon)."]}